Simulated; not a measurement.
{"defect": "a dangling bond on Si, backed by two O and one Si", "passivant": "B in place of the Si", "place": "1.4 Å into the amorphous SiO₂ from interface 1, strained Si₀.₇₅Ge₀.₂₅(110) under SiO₂", "stack": "SiO₂ on strained Si₀.₇₅Ge₀.₂₅(110)", "series": ["one dangling bond's passivants (at H123, a dangling bond on Si, backed by two O and one Si) in a stack of SiO₂ on strained Si₀.₇₅Ge₀.₂₅(110), by the passivant", "B in place of the Si on the dangling bonds in a stack of SiO₂ on strained Si₀.₇₅Ge₀.₂₅(110)", "B in place of the X (X is the site's own atom), at the dangling bond that H123 leaves in a stack of SiO₂ on Si(110), and in stacks of the same bonding, by the channel's share of Ge"], "model": "The clean cell has 231 atoms and is 10.9 × 11.5 Å in the plane. It repeats 19 Å of Si₀.₇₅Ge₀.₂₅ and 12 Å of amorphous SiO₂, with no vacuum. In the plane the Si₀.₇₅Ge₀.₂₅ has r²SCAN's lattice constant of Si (a = 5.444 Å). The alloy has its share of Ge in each plane, at random, but its atoms that bond to the film's anions are all Si, and so are those that bear H. Its band edges are those of a 16-atom cell, which in r²SCAN lay within 0.06 eV (about 10% of the gap) of the mean of six random 64-atom ones. The film is one small, fully bonded network of about 2.3 g/cm³, which stands in for the glass. The channel's atoms with one, two and three bonds to O number 10, 1 and 0 at interface 1, and 10, 0 and 0 at interface 2. The cell has the bonds of a model of SiO₂ on Si(110). That is one of 48 networks that were annealed by switching bonds under a model of springs, with six H atoms on chosen sorts of site. The learned potential PET-MAD relaxed the lowest, and r²SCAN chose among eight for a low energy, a clean gap, a small field in the channel and a usual density. The cell was aged until 47 anneals and pushes with PET-MAD proposed nothing that r²SCAN put 0.01 eV lower. r²SCAN then relaxed its atoms and its period. A real interface has many local structures, and this is only one.", "method": "Plane-wave PAW DFT in our DFT code, with waves that fade out about a cutoff of 510 eV and end at 561, the one k-point (¼, ¼, ¼) and 0.01 eV of Gaussian smearing. The meta-GGA r²SCAN and the screened hybrid HSE06 each relaxed all the atoms, at a fixed lattice. The learned potential PET-MAD, which knows no charge, relaxed 12 starts of the bare defect and 15 with the passivant, and proposed their forms. Rough neutral single points, and then the relaxed states' orbitals, suggested which charges could be stable with the Fermi level between about -1.6 and 2.5 eV on HSE06's scale below. No charge past ±4 was tried, nor past ±2 in a cell that differs from the clean one only by an O atom or an added H. r²SCAN relaxed the likeliest forms, and any that were built by rule, with the charge +1, 0 or −1 when bare and +2, 0 or −2 with the passivant. HSE06 relaxed the lowest of them, and further starts. Each charge's lowest state was then solved again with a free spin and a search for lower electronic states. A charge counts only if it stays at the defect, and its periodic images are removed by this study's own solution of Komsa and Pasquarello's model for layered dielectrics. The single points are only of the charges that HSE06 holds. So small a cell can't show a shallow level. A layer's band edges are calculated apart, in the same functional on a k-mesh, and lined up by the potential at its inner atoms. They are the bulk material's, and lack a thin layer's confinement, though a monolayer's are those of the lone sheet. A crystal's have r²SCAN's shift from spin–orbit coupling, which nothing else has, and a glass's lie in the tails of its bands. No energy has vibrations or temperature.", "known_errors": "Against 10 measured activation energies of H₂'s reaction with dangling bonds and of the H's loss, with zero-point terms, HSE06 was 0.35 eV off on average (16% of their size). That missed our marks, but beat predicting no change between like cases. The others' mean misses were: HISS 0.36 eV (17%), r²SCAN 0.39 eV (18%). At the Si and Ge of a channel, its barriers counted from H₂ in the gas were on average 0.33 eV too low (21%), and its energies to free an H atom 0.48 eV too high (18%). Some of the measured barriers count from H₂ dissolved in the oxide, which could move that first error by 0.1 eV (6%) either way. Those are all in Si, SiGe, SiC or SiO₂, and no other material's, passivant's or step's energy was checked. r²SCAN's anharmonic X–H stretches were on average 2.6% from 12 measured ones, some of them on free surfaces. That failed our check, as it did no better between like cases than predicting no change. Against 10 measured levels of dangling bonds at Si and SiC under SiO₂, HSE06 was 0.58 eV off on average (28% of the gap). That failed our check, as it did no better between like cases than predicting no change. On Si its +1/0 levels were on average 0.31 eV too low (28%), and its 0/−1 levels 0.13 eV too high (12%). On SiC those of a C adatom over a second-layer C, which may not be the measured centre, were 2.01 eV too high (62%). Against 46 measured levels of main-group defects in bulk crystals, placed in the middle of such stacks' channels, HSE06 gave a value for 43, and was 0.13 eV off on average (7% of the gap). That missed our marks, but beat predicting no change between like cases. Against 24 measured levels of transition metals placed likewise, HSE06 was 0.18 eV off on average (13% of the gap). That passed our check. Against 9 measured levels in insulators, which are less surely assigned, HSE06 gave a value for 7, and was 0.54 eV off on average (8% of the insulator's calculated gap), mostly too low. That missed our marks, but beat predicting no change between like cases. Against 36 measured valence offsets at insulators, HSE06 was 0.73 eV off on average (36% of their size), mostly too low. That missed our marks, but beat predicting no change between like cases. HSE06's isotropic hyperfine couplings were a median of 22% from 9 measured ones. That missed our marks, but beat predicting no change between like cases. A 4×4 k-mesh moved r²SCAN's formation energies of seven defects by up to 0.03 eV (about 1%) in a stack on Si that is 12 Å wide, and a Si vacancy's by 0.18 eV (about 5%) in one of 11 Å. The search for forms had one round unless the method says two, and it can miss a lower one, above all in a glass. After one round, a harder search put some charge over 0.1 eV lower in r²SCAN in 18 of 70 random defects, by 0.55 eV on average (19% of those formation energies) and up to 1.3. After two, a third round did so in 8 of 50 others, by 0.47 eV on average (23% of those formation energies) and up to 1.0. A state with fewer than two unpaired electrons had our DFT code's light search for lower electronic states, and its standard one lowered none of 180 such states. In 139 defects, VASP's r²SCAN levels on the same structures differed by 0.02 eV on average (0.8% of the first layer's HSE06 gap). In 73 cases drawn at random, a wider search from another seed found a passivated form over 0.1 eV lower in r²SCAN for 21, by up to 3.44 eV (74% of its binding energy). In 69 cases, VASP's r²SCAN binding energy on the same structures differed by 0.03 eV on average (0.5%).", "notes": ["Bare: The defect may have further levels in its own layer's wider gap, since a charge whose orbital lies in the bands of Si₀.₇₅Ge₀.₂₅ can't be kept on it here.", "Bare: At a level outside the gap of Si₀.₇₅Ge₀.₂₅, one of the two charges would in time give its carrier to those bands. It stays at the defect here, since this thin cell's gap is wider or its own atoms hold it.", "With the passivant: Other charges were tried only in r²SCAN, which gave none that HSE06 took up. This cell can't show a shallow level.", "With the passivant: The defect may have further levels in its own layer's wider gap, since a charge whose orbital lies in the bands of Si₀.₇₅Ge₀.₂₅ can't be kept on it here."], "conventions": "Edges, levels and orbitals count from each functional's own valence edge of Si₀.₇₅Ge₀.₂₅, where that layer comes nearest to the bare defect. A built-in field makes that edge vary with depth, which moves any energy that changes the charge. A binding energy is what it takes to remove the passivant, and a reaction energy is negative where passivation gives energy off. A solid element has its r²SCAN structure, a dense k-mesh, and no spin unless it's Cr, Mn, Fe, Co or Ni. An energy at an edge or at mid-gap has the Fermi level there in Si₀.₇₅Ge₀.₂₅, and each defect in its lowest held charge. Atoms keep their numbers in the clean stack, added ones follow those, and z runs across the layers. Each near atom is at its periodic image nearest the defect, so a bond may cross the cell's edge. An IAO charge is an atom's charge in our DFT code's intrinsic atomic orbitals.", "band_edges_eV": {"HSE06": {"Si₀.₇₅Ge₀.₂₅": {"valence": 0.0, "conduction": 0.9}, "amorphous SiO₂": {"valence": -3.81, "conduction": 3.66}}, "HISS": {"Si₀.₇₅Ge₀.₂₅": {"valence": 0.0, "conduction": 1.16}, "amorphous SiO₂": {"valence": -4.32, "conduction": 4.22}}, "TASK": {"Si₀.₇₅Ge₀.₂₅": {"valence": 0.0, "conduction": 0.82}, "amorphous SiO₂": {"valence": -3.56, "conduction": 4.94}}, "r²SCAN": {"Si₀.₇₅Ge₀.₂₅": {"valence": 0.0, "conduction": 0.55}, "amorphous SiO₂": {"valence": -3.21, "conduction": 3.16}}, "G₀W₀ from HSE06, in the bulk crystal, on HSE06's scale, with no like correction to the defect's levels": {"known_error": "G₀W₀'s edges aren't shown to be better than the hybrids'. It has no vertex terms or vibrations, its gap of Si is 1.41 eV, or 26% over the 1.12 measured at room temperature, and a start from r²SCAN made seven crystals' gaps 6 to 15% narrower.", "Si₀.₇₅Ge₀.₂₅": {"valence": -0.55, "conduction": 0.61}}}, "reaction_energy_at_mid-gap_eV": {"exchanging atoms with α-rhombohedral B and Si": {"HSE06": -1.06, "HISS": -1.01, "r²SCAN": -0.91}}, "effect on the gap of Si₀.₇₅Ge₀.₂₅": {"bare, it has a deep level in the gap; with the passivant, it is neutral across the gap": ["HSE06", "HISS", "r²SCAN"]}, "lowest_held_charges_as_the_Fermi_level_rises_through_that_gap": {"bare": {"HSE06": ["+1", "0"], "HISS": ["+1", "0"], "TASK": ["0"], "r²SCAN": ["+1", "0"]}, "passivated": {"HSE06": ["0"], "HISS": ["0"], "r²SCAN": ["0"]}}, "charge_transition_levels_eV": {"bare": {"+1/0": {"HSE06": 0.35, "HISS": 0.49, "TASK": -0.01, "r²SCAN": 0.05}, "0/−1": {"HSE06": 1.23, "HISS": 1.6, "TASK": 1.16, "r²SCAN": 0.96}}, "passivated": "No deep level was found."}, "agreement_of_the_functionals": {"all_give_the_reaction_with_the_elements_one_sign": true, "all_give_one_effect_on_the_gap": true}, "bare_at_mid-gap_in_HSE06": [{"charge": "0", "net_spin_moment_mu_B": 1, "atoms": [{"atom": "Si122", "bonds_angstrom": {"O228": 1.623, "O189": 1.63, "Si113": 2.337}, "bond_angles_degrees": [111.4, 112.2, 114.5], "iao_charge": 1.03, "iao_charge_in_the_clean_stack": 1.2}], "largest_move_of_a_host_atom_angstrom": {"within 5 Å": 0.04, "beyond": 0.02}, "hirshfeld_spins": {"Si122": 0.56, "Si113": 0.13}, "hyperfine_couplings_MHz": [{"atom": "Si122", "isotope": "Si-29", "isotropic": -709.2, "principal_values": [-823.1, -655.8, -648.6]}, {"atom": "Si113", "isotope": "Si-29", "isotropic": -157.4, "principal_values": [-186.9, -146.4, -138.8]}, {"atom": "O189", "isotope": "O-17", "isotropic": -50.6, "principal_values": [-64.8, -44.1, -42.9]}, {"atom": "O228", "isotope": "O-17", "isotropic": -46.8, "principal_values": [-63.7, -39.0, -37.7]}], "localised_orbitals": [{"eV": -0.23, "spin": "up", "filling": 1.0, "share_on_the_near_atoms": 0.67, "largest_shares": {"Si122": 0.37, "Si113": 0.14}}], "included_correction_for_periodic_images_eV": 0.0}], "passivated_in_HSE06": [{"charge": "0", "net_spin_moment_mu_B": 0, "atoms": [{"atom": "B232", "bonds_angstrom": {"O228": 1.356, "O189": 1.36, "Si113": 2.072}, "bond_angles_degrees": [118.9, 120.1, 120.8], "iao_charge": 0.42}], "new_bonds_angstrom": {"Si113–B232": 2.07, "O189–B232": 1.36, "O228–B232": 1.36}, "largest_move_of_a_host_atom_angstrom": {"within 5 Å": 0.33, "beyond": 0.22}, "included_correction_for_periodic_images_eV": 0.0, "near_atoms_angstrom": {"B232": [0.0, 0.0, 0.0], "O228": [0.24, 1.18, 0.63], "O189": [0.31, -1.17, 0.61], "Si113": [-0.98, 0.02, -1.82], "Si157": [1.09, -2.55, 0.22], "Si154": [0.91, 2.64, 0.35], "O226": [2.38, -2.1, -0.61], "O227": [2.3, 2.32, -0.44], "Si118": [-2.28, 1.99, -1.98], "Si117": [-2.17, -1.99, -2.1], "O186": [0.19, -3.55, -0.68], "O197": [0.03, 3.62, -0.58], "Ge105": [0.46, 0.01, -3.8], "O193": [-3.17, 2.16, -0.6], "O222": [1.02, 3.4, 1.77], "O182": [1.53, -3.33, 1.56], "O205": [-3.11, -2.47, -0.83]}}], "charges_tried_and_not_held_with_the_passivant": {"r²SCAN": {"+2": "a hole lay in the stack's own filled states, wholly or in part", "−2": "an electron lay in the stack's own empty states, wholly or in part"}}, "run_times": ["r²SCAN relaxation in our DFT code, 12 runs (230 to 231 atoms): 51 to 216 s each on 16 vCPUs (AMD EPYC, Intel Xeon, Intel Xeon 6975P-C).", "search of the defect's forms with the learned potential PET-MAD, 2 runs (230 atoms): 258 to 288 s each on 16 vCPUs (AMD EPYC).", "r²SCAN single point with a search for lower states in our DFT code, 5 runs (230 to 231 atoms): 101 to 221 s each on 16 vCPUs (AMD EPYC, Intel Xeon).", "r²SCAN rough single points on the proposed forms in our DFT code, 3 runs (230 atoms): 43 to 278 s each on 16 vCPUs (AMD EPYC, Intel Xeon).", "HSE06 relaxation in our DFT code, 2 runs (230 to 231 atoms): 279 to 532 s each on 16 vCPUs (AMD EPYC, Intel Xeon).", "HSE06 single point with a search for lower states in our DFT code, 4 runs (230 to 231 atoms): 31 to 48 s each on one H200.", "HSE06 relaxation in our DFT code, 4 runs (230 atoms): 14 to 27 s each on one H200.", "HISS single point with a search for lower states in our DFT code, 4 runs (230 to 231 atoms): 48 to 81 s each on one H200.", "TASK single point with a search for lower states in our DFT code, 4 runs (230 to 231 atoms): 124 to 234 s each on 16 vCPUs (AMD EPYC).", "HSE06 single point with a search for lower states in our DFT code (230 atoms): 491 s on 32 vCPUs (AMD EPYC).", "HISS single point with a search for lower states in our DFT code (230 atoms): 809 s on 32 vCPUs (AMD EPYC)."]}